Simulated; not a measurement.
{"formula": "Au7ZnAl2", "space_group": "I4/mmm", "property": "Bader charges", "method": {"name": "r²SCAN, with Bader's analysis of the density", "program": "our DFT code", "known_error": "In our tests on over 100 crystals, our DFT code's and VASP's mean charges of an element differed by 0.01 e in the median, and by about 0.3 e at most, in perchlorates, where our DFT code's match a calculation with all the electrons."}, "notes": ["Sites are numbered by element in the order of the structure's list, and are given only where an element's atoms differ by 0.05 e or more.", "A Bader charge is not an oxidation state: in a salt it's usually smaller, and in an alloy it also counts how the atoms share the space.", "Our own script averages the atoms' charges, and gives any maximum of the density on a bond between two like atoms of a non-metal or metalloid to those atoms.", "Electrons between the atoms, as in an electride, count as an atom's unless the density has a maximum there.", "The values leave out spin–orbit coupling."], "structure": {"cell": {"a": 4.289, "c": 19.25}, "sites": [["Au", "2a", 0, 0, 0], ["Au", "4d", 0, 0.5, 0.25], ["Au", "8g", 0, 0.5, 0.0969], ["Zn", "2b", 0, 0, 0.5], ["Al", "4e", 0, 0, 0.1725]], "relaxed_in": "r²SCAN", "starting_structure": "a calculated one from the Alexandria database"}, "values": {"mean_charges_e": {"Au": -0.7, "Zn": 0.7, "Al": 2.08}, "charges_of_unlike_sites_e": {"Au1": -0.22, "Au2": -0.99, "Au3": -0.66}, "mean_basin_volumes_Å3": {"Au": 22.0, "Zn": 12.0, "Al": 5.5}}, "ground_state": {"method": "r²SCAN", "program": "our DFT code", "energy_above_hull_meV_per_atom": 21, "magnetic_order": "none"}, "run_times": {"this_property": ["Our DFT code, r²SCAN single point with Bader charges (10 atoms, 512 k-points): 28 s on 4 vCPUs (AMD EPYC)."]}}